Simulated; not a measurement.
{"what": "The least recoil energy that knocks O off a surface, as in sputtering and in the ion step of plasma atomic layer etching", "surface": "bare amorphous InGaZnO₄", "kick": "It's given to the O atom, along the outward normal.", "series": "Other records change the material, its ending, the modifier, its coverage, the kicked atoms or the angle.", "method": "Born–Oppenheimer molecular dynamics in plane-wave PAW DFT, with r²SCAN in VASP, a cutoff of 400 eV and no dipole correction. It has Γ alone, Gaussian smearing of 0.08 eV, whose free energy it follows, and the PAW files Ga_d, H, In_d, O and Zn.", "search": "The kicked atoms are given one common velocity, and the rest start still, at 0 K. Velocity Verlet moves them on VASP's forces, with no thermostat and a time step that keeps each move under about 0.1 Å. As bonds stretch, the electrons are solved again from spin-polarised starts, and a lower state is taken. A trial near the threshold then goes back to about where that state became the lower. The energy that it still gains is added to the outward motion of the kicked atoms and their ligands. A trial ends once the leading atom has turned back, or has come clear, with whatever it carries, by 2.5 Å more than the covalent radii's sum and at least 4 Å, or by 0.8 Å less once it's over the whole slab and pulled by under 0.2 eV/Å. One that does neither in 1.6 ps or 700 steps, or that nears the slab's next image, counts as not leaving. One that is clear counts as leaving if it has energy to spare. That is its kinetic energy along the normal, less the binding that remains and the numerical drift of the total energy, of which a hot molecule, or one with atoms that weren't kicked, is charged only its rise's share. The binding comes from the slab and the fragment calculated apart, each neutral and as it stands. Kicks are tried until one that takes it off and one that doesn't lie within 6%. That assumes that a stronger kick never does less, which can fail where the atom runs into others or can take them with it. Where that seemed likely, a weaker kick was tried too.", "limits": "This is one site and one direction, and counts only the first flight. What leaves is taken to be neutral, and the electrons stay in their lowest state that was found. Their total spin is free to change, which a real flight may be too quick for, and would then cost more. There are no vibrations, which would spread the threshold, and no spin–orbit coupling, which would lower it for a heavy open-shell atom. It isn't the ion energy at which sputtering begins, since an ion passes on only part of its energy, and that has to be turned outwards.", "check_against_measurements": "Three thresholds in r²SCAN were checked against electron-beam damage. A threshold's largest part is the energy to free an atom, which was checked by 24 elements' cohesive energies, without zero-point or spin–orbit terms. In r²SCAN those are a mean of 0.36 eV (6%) off, and the differences between elements 0.51 eV (25%), of which 94% have the right sign. The three thresholds meet the marks that were set beforehand, and those differences miss theirs, of 20%. Neither check has a surface of this sort, so it's unchecked.", "slab": "Ga₁₂In₁₂Zn₁₂H₆O₅₁, over 116 Å². The slab was cut from a glass that the learned potential PET-MAD-S 1.6 quenched from the melt, and that r²SCAN+rVV10 relaxed to zero stress. Its lower part is held, and carries three split water molecules. That potential placed the water, and annealed the slab, and r²SCAN+rVV10 then chose among several forms. This is one patch of 1.2 nm² of one glass, whose sites differ from each other and from other patches'. Its lattice is r²SCAN+rVV10's, from our DFT code. Its free atoms were relaxed in r²SCAN in VASP, to a largest force of 0.04 eV/Å.", "threshold_in_r²SCAN": {"eV": 7.05, "between_eV": [7.029, 7.416], "found": "where the spare energy vanishes, by interpolation", "the_O_leaves_just_above_it_as": "O", "ratio_to_the_frozen_removal_energy": 1.13}, "the_kicked_atoms": {"about": "In r²SCAN, before the kick. Bonds are judged by distance, up to 1.25 times the covalent radii's sum, but none is counted between a compound's cations, and only one for an H on a non-metal. Bader's charges scatter by about 0.1 e between like atoms.", "kicked_mass_Da": 16.0, "depth_of_the_O_under_the_highest_atom_Å": 0.38, "bonds_to_the_rest_Å": {"O–Ga": [1.83, 1.83]}, "Bader_charges_e": {"the_kicked_O": -1.18, "mean_of_the_atoms_that_hold_it": {"Ga": 1.85}}, "the_slab's_gap_on_these_k_points_eV": 2.02}, "frozen_removal_energy": {"about": "The energy to take the kicked atoms far away with every atom frozen, theirs and the slab's, as single points on the r²SCAN structure. The slab and the free atoms are each neutral, and each the lowest that a few starting spins led to. The other methods start from r²SCAN's electronic states, and only rVV10 has long-range dispersion. Nothing relaxes, so it's more than a desorption energy.", "eV": {"r²SCAN": 6.23, "r²SCAN+rVV10": 6.28, "PBEsol": 6.6, "RPBE": 5.81, "HSE06": 6.14}, "the_methods": "agree that it costs energy", "spread_eV": 0.79, "spread_%_of_r²SCAN's": 12.7, "moments_in_r²SCAN_μB": {"free O": 2, "the slab that is left": 0.0}}, "trials_in_r²SCAN": [{"kick_eV": 7.029, "outcome": "O comes clear, but would fall back", "after_fs": 98, "steps_calculated": 50, "highest_rise_Å": 3.24, "kinetic_energy_along_the_normal_eV": 0.16, "binding_that_remains_eV": 0.1, "spare_eV": -0.03, "gained_by_changes_of_spin_state_eV": 0.03, "drift_of_the_total_energy_%_of_the_kick": 1.3}, {"kick_eV": 7.416, "outcome": "O leaves", "after_fs": 65, "steps_calculated": 37, "highest_rise_Å": 3.06, "kinetic_energy_along_the_normal_eV": 0.76, "binding_that_remains_eV": 0.11, "spare_eV": 0.57, "gained_by_changes_of_spin_state_eV": 0.02, "drift_of_the_total_energy_%_of_the_kick": 1.1}, {"kick_eV": 9.022, "outcome": "O leaves", "after_fs": 44, "steps_calculated": 35, "highest_rise_Å": 3.0, "kinetic_energy_along_the_normal_eV": 2.59, "binding_that_remains_eV": 0.1, "spare_eV": 2.4, "gained_by_changes_of_spin_state_eV": 0.07, "drift_of_the_total_energy_%_of_the_kick": 1.0}], "the_slowest_flight_that_left": {"about": "In r²SCAN, after the kick of 7.416 eV. The rise, the kinetic energy and the pull are along the normal, for the centre of mass of the kicked atoms with any ligands that hung on them, less any that have broken away. Their moment is that within the PAW spheres, which hold only part of it.", "columns": ["fs", "rise_Å", "kinetic_energy_eV", "the_cell's_potential_energy_eV", "pull_back_eV_per_Å", "moment_μB"], "rows": [[5.94, 0.53, 5.61, 1.82, 5.24, 0.0], [13.4, 1.06, 2.82, 4.44, 4.97, 0.0], [23.64, 1.58, 1.74, 5.39, 1.34, 1.25], [33.7, 2.0, 1.27, 5.8, 0.87, 1.34], [49.91, 2.58, 0.9, 6.18, 0.43, 1.44], [65.3, 3.06, 0.76, 6.34, 0.18, 1.49]], "hardest_pull_eV_per_Å": 5.5, "at_a_rise_of_Å": 0.71, "as_O_comes_clear": {"angle_from_the_normal_deg": 27, "kinetic_energy_of_its_sideways_motion_eV": 0.19, "kinetic_energy_of_the_slab_eV": 0.21, "largest_move_of_an_atom_of_the_slab_Å": 0.32}}, "least_energy_of_a_particle_that_could_give_the_kick": {"about": "By the kinematics of one elastic head-on collision, from the r²SCAN threshold. They hold only for one direct hit from behind the atom, as by an electron that has crossed a thin foil, and aren't thresholds for a plasma's ions.", "an_ion_eV": {"He": 11.0, "Ne": 7.14, "Ar": 8.63, "Kr": 13.1, "Xe": 18.2}, "an_electron_keV": 49.0}, "tests_of_the_method": {"The frozen removal energy in r²SCAN on a shifted 2×2 mesh": {"eV": 6.36, "difference_eV": 0.13, "difference_%": 2.0}}, "structure": {"about": "In Å, with atoms counted from 0.", "cell": [[10.829, 0.0, 0.0], [0.318, 10.751, 0.0], [0.0, 0.0, 25.4]], "symbols": ["O", "O", "Zn", "Zn", "O", "In", "In", "O", "O", "O", "Zn", "O", "O", "In", "Ga", "Ga", "O", "O", "O", "O", "O", "Zn", "O", "In", "In", "O", "O", "O", "O", "In", "In", "O", "In", "Zn", "O", "Ga", "O", "Zn", "In", "O", "O", "O", "O", "Zn", "Ga", "O", "O", "Zn", "O", "O", "Ga", "O", "O", "O", "O", "O", "Ga", "Ga", "In", "Zn", "O", "Zn", "In", "In", "Ga", "O", "O", "O", "O", "Ga", "O", "O", "Zn", "O", "Zn", "O", "O", "O", "O", "O", "Ga", "O", "Ga", "Ga", "O", "H", "H", "O", "H", "H", "O", "H", "H"], "positions": [[8.868, 9.608, 3.05], [4.489, 2.702, 5.114], [3.717, 7.121, 3.902], [6.086, 3.032, 4.03], [6.423, 4.947, 3.963], [3.377, 4.463, 5.578], [2.622, 1.39, 5.402], [1.716, 3.176, 5.243], [3.888, 10.652, 4.162], [0.259, 7.92, 5.051], [0.766, 6.134, 4.088], [2.601, 5.678, 4.016], [10.501, 5.272, 5.447], [7.698, 0.346, 4.124], [4.83, 9.322, 5.173], [9.493, 8.29, 4.071], [5.386, 7.717, 4.442], [3.435, 8.628, 6.243], [8.09, 4.944, 6.619], [6.345, 10.305, 5.376], [8.415, 7.617, 5.45], [1.709, 9.127, 5.236], [9.246, 10.39, 5.787], [6.727, 6.307, 5.645], [10.23, 7.105, 6.838], [7.258, 2.042, 5.269], [2.184, 5.177, 7.183], [3.678, 0.929, 7.12], [9.913, 2.411, 6.734], [0.573, 3.853, 6.89], [2.353, 5.377, 9.242], [4.987, 5.459, 6.582], [7.68, 9.351, 6.783], [4.381, 7.154, 7.381], [0.994, 0.127, 5.881], [10.218, 0.599, 6.681], [0.605, 8.418, 7.993], [8.079, 2.971, 6.749], [5.629, 1.426, 6.6], [3.227, 7.307, 8.928], [10.423, 5.516, 8.2], [7.139, 5.666, 9.182], [6.286, 7.765, 7.385], [2.419, 8.978, 7.968], [10.213, 9.255, 9.095], [8.82, 8.297, 8.209], [6.571, 0.066, 8.022], [5.667, 4.56, 8.291], [2.871, 10.26, 9.295], [1.509, 2.48, 8.445], [2.933, 1.27, 8.798], [9.993, 0.3, 8.551], [4.251, 4.563, 9.631], [4.348, 1.684, 9.922], [6.467, 2.804, 7.964], [9.024, 3.418, 9.353], [8.679, 4.986, 8.438], [7.128, 7.528, 9.142], [6.395, 1.183, 9.69], [3.886, 8.468, 10.378], [2.53, 8.754, 11.713], [8.999, 0.112, 11.469], [1.952, 3.082, 12.296], [10.669, 2.054, 9.671], [4.692, 3.285, 10.893], [7.374, 7.853, 13.058], [8.347, 7.836, 10.608], [1.37, 1.511, 11.069], [10.443, 6.866, 12.542], [8.276, 3.39, 11.089], [7.439, 10.633, 11.275], [1.21, 4.72, 10.862], [0.839, 8.062, 11.892], [9.392, 1.944, 11.438], [1.897, 10.417, 11.009], [3.907, 3.329, 12.493], [6.535, 2.89, 10.972], [5.778, 8.382, 10.267], [8.85, 4.954, 11.903], [10.682, 9.592, 10.897], [8.582, 6.817, 12.161], [0.502, 3.872, 13.44], [7.004, 8.871, 11.581], [10.748, 5.05, 12.229], [10.09, 6.826, 2.95], [9.985, 6.903, 2.0], [9.552, 5.044, 5.396], [6.706, 1.677, 2.732], [6.159, 1.301, 2.038], [6.772, 5.285, 3.134], [2.513, 8.651, 3.381], [1.832, 8.44, 2.737], [3.297, 10.146, 3.561]], "held_atoms": [0, 1, 2, 3, 4, 5, 6, 7, 8, 9, 10, 11, 12, 13, 14, 15, 16, 17, 18, 19, 20, 21, 22, 23, 24, 25, 26, 27, 28, 29, 31, 32, 33, 34, 35, 37, 38, 42, 43, 54, 84, 85, 86, 87, 88, 89, 90, 91, 92], "kicked_atoms": [65], "direction_of_the_kick": [0, 0, 1], "moves_of_over_0.2_Å_by_the_end_of_the_trial_at_7.416_eV": {"O 65": [0.71, -0.25, 3.06], "O 66": [-0.12, -0.07, 0.23], "Ga 80": [-0.07, 0.02, 0.32]}}, "run_times": ["r²SCAN relaxation in VASP (93 atoms): 1,812 s on 16 vCPUs (AMD EPYC).", "single point in VASP (r²SCAN), 7 runs (92 to 93 atoms): 231 to 983 s each on 16 vCPUs (AMD EPYC, Intel Xeon).", "single points of a free atom or molecule in VASP, in several spin states (r²SCAN) (1 atoms): 37 s on 16 vCPUs (AMD EPYC).", "a leg of a r²SCAN trajectory in VASP, 8 runs (93 atoms): 1,672 to 4,824 s each on 16 vCPUs (AMD EPYC, Intel Xeon).", "single points in VASP (r²SCAN, r²SCAN+rVV10, PBEsol, RPBE), 2 runs (92 to 93 atoms): 284 to 312 s each on 16 vCPUs (AMD EPYC).", "single points of a free atom or molecule in VASP, in several spin states (r²SCAN, r²SCAN+rVV10, PBEsol, RPBE) (1 atoms): 45 s on 16 vCPUs (AMD EPYC).", "r²SCAN single point in VASP, with Bader's charges by critic2 (93 atoms): 211 s on 16 vCPUs (AMD EPYC).", "single points in VASP (r²SCAN, HSE06), 2 runs (92 to 93 atoms): 702 to 1,097 s each on 16 vCPUs (AMD EPYC, Intel Xeon).", "single points of a free atom or molecule in VASP, in several spin states (r²SCAN, HSE06) (1 atoms): 55 s on 16 vCPUs (AMD EPYC)."]}